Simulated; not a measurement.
{"formula": "Th6TcPb2", "space_group": "P-62m", "property": "electric field gradients and quadrupole couplings", "method": {"name": "r²SCAN", "program": "dft", "known_error": "In our tests on 74 crystals, 83 quadrupole couplings of various elements lay typically 10% from the measured ones, and within 25% four times in five, though small ones can be far off."}, "notes": ["The gradients are for atoms at rest. Vzz is the tensor's principal value of largest size. A coupling is the size of eQVzz/h, for the isotope's tabulated quadrupole moment Q (Stone, IAEA, INDC(NDS)-0833, 2021). A site's number counts its element's sites in the structure's order.", "Spin–orbit coupling is left out, which can move the gradients at and beside Th and Pb. In our tests it moved some heavy elements' by next to nothing, and Bi's in Bi₂Se₃ by over half."], "caution": "Some of these results are doubtful; see the notes after them.", "values": {"sites": {"Th1": {"Vzz_1e21_V_per_m2": 20.9, "asymmetry": 0.34, "isotope": "229Th", "quadrupole_coupling_size_MHz": 1571, "highest_NQR_line_MHz": 461}, "Th2": {"Vzz_1e21_V_per_m2": 15.0, "asymmetry": 0.23, "isotope": "229Th", "quadrupole_coupling_size_MHz": 1127, "highest_NQR_line_MHz": 335}, "Tc": {"Vzz_1e21_V_per_m2": 6.03, "asymmetry": 0.0, "Vzz_axis": "along c", "isotope": "99Tc", "quadrupole_coupling_size_MHz": 18.8, "highest_NQR_line_MHz": 3.14}, "Pb": {"Vzz_1e21_V_per_m2": 16.1, "asymmetry": 0.0}}}, "structure": {"cell": {"a": 8.796, "c": 4.004}, "sites": [["Th", "3f", 0.4001, 0, 0], ["Th", "3g", 0.7602, 0, 0.5], ["Tc", "1a", 0, 0, 0], ["Pb", "2d", "1/3", "2/3", 0.5]], "relaxed_in": "r²SCAN", "starting_structure": "a calculated one from the Alexandria database"}, "ground_state": {"method": "r²SCAN", "program": "dft", "energy_above_hull_meV_per_atom": 16, "magnetic_order": "none"}, "notes_on_the_results": {"notes": ["By Löwdin's projections, Tc's d orbitals hold 6.28 electrons, and dxy + dx²−y² − (dxz + dyz)/2 − dz² is −0.12, with z along the axis of Vzz. These counts move charge from anions to cations, so they compare only between sites with like neighbours, and to about 0.03 electron. A positive imbalance makes Vzz more positive, but uneven p orbitals, which aren't counted, often outweigh it.", "At Th1, Th2 and Pb, a coarser mesh of k-points may change the gradient by up to a quarter, or by 0.04 × 10²¹ V/m² where it is small.", "We haven't compared a gradient at Th1, Th2 and Pb with measurement, so the known error doesn't cover it."]}, "run_times": {"this_property": ["r²SCAN single point with electric field gradients, 2 runs (9 atoms): 21 s (1,024 k-points) and 48 s (2,000 k-points) on 16 vCPUs (Intel Xeon).", "r²SCAN single point (9 atoms, 432 k-points): 32 s on 4 vCPUs (AMD EPYC).", "Together these used 21 vCPU-minutes."]}}